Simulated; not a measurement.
{"formula": "NaIn(TeO3)2", "space_group": "Pbca", "property": "relaxed structure and ground state", "method": {"name": "r²SCAN+D4", "program": "dft", "in_general": "The crystal is relaxed with density functional theory in a plane-wave PAW code, using r²SCAN+D4, with spin. That is r²SCAN, a meta-GGA functional, with the D4 correction for dispersion forces. DFT starts from a learned potential's guess (PET-MAD or PET-OMat) where that lies near the starting structure, and from the starting structure too where the guess goes far. A few collinear magnetic orders are tried wherever a moment survives, and the relaxation keeps the starting symmetry unless such an order lowers it. All this is at 0 K, for perfectly ordered crystals, without zero-point energy, spin–orbit coupling or a Hubbard U. D4 adds an attraction between pairs of atoms, whose strength goes by their elements, their numbers of neighbours and their estimated charges, and a term for triples. For many elements the pairs' strength can change abruptly with the number of neighbours, which put steps of up to 40 meV per atom in the energies of their measured crystals as we scaled the cells. Such steps turned up with Be, Na, Mg, K, Ca, Cr, Mn, Fe, Co, Ni, Rb, Sr, Tc, Ru, Pd, In, Sn, Cs, Ba, Eu, Re, Os, Tl and Pb, though seldom with some of them. Smaller ones, of up to about 7 meV per atom, also turned up with some of the other elements, most often Mo and W."}, "notes": ["The dispersion term of r²SCAN+D4 can change abruptly with an atom's number of neighbours. As we scaled measured crystals' cells, this put steps of up to 18 meV per atom in the energies of some with Na, and of up to 8 meV per atom in the energies of some with In. We didn't check this crystal or its elements' references for such a step. One could make its cell and energy wrong."], "structure": {"cell": {"a": 8.251, "b": 13.58, "c": 10.638}, "sites": [["Na", "8c", 0.108, 0.1419, 0.2671], ["In", "8c", 0.2059, 0.0137, 0.0029], ["Te", "8c", 0.0317, 0.0826, 0.7185], ["Te", "8c", 0.1517, 0.7445, 0.0169], ["O", "8c", 0.0015, 0.514, 0.627], ["O", "8c", 0.098, 0.7326, 0.6836], ["O", "8c", 0.1037, 0.5327, 0.1339], ["O", "8c", 0.1581, 0.1688, 0.0465], ["O", "8c", 0.1849, 0.5572, 0.8302], ["O", "8c", 0.2369, 0.1387, 0.4735]], "relaxed_in": "r²SCAN+D4", "starting_structure": "a measured one from the Crystallography Open Database", "before_relaxation": {"space_group": "Pbca", "cell": {"a": 8.265, "b": 13.568, "c": 10.673}, "sites": [["Na", "8c", 0.1225, 0.145, 0.2648], ["In", "8c", 0.2052, 0.013, 0.0023], ["Te", "8c", 0.0307, 0.0799, 0.7187], ["Te", "8c", 0.1513, 0.7446, 0.0192], ["O", "8c", 0.0008, 0.5136, 0.6263], ["O", "8c", 0.1062, 0.7336, 0.6857], ["O", "8c", 0.1076, 0.533, 0.1338], ["O", "8c", 0.1596, 0.1678, 0.0417], ["O", "8c", 0.1824, 0.5548, 0.8313], ["O", "8c", 0.2391, 0.139, 0.4761]]}}, "values": {"volume_Å3_per_atom": 14.9, "density_g_per_cm3": 5.45, "formation_energy_eV_per_atom": -1.497, "band_gap_eV": 3.55, "least_direct_gap_eV": 3.55, "magnetic_order": "none"}, "measured": ["Measured at 298 K: a = 8.265 Å, b = 13.568 Å and c = 10.673 Å (Bae et al., Inorganic Chemistry, 2014; COD 4341254). The relaxed volume is 0.4% smaller. In the measured cell, the relaxed fractional coordinates put every atom within 0.13 Å of its measured place."], "notes_on_the_results": {"notes": ["Relaxed NaIn(TeO₃)₂: space group Pbca, 80 atoms in the primitive cell, 14.90 Å³ per atom, 5.45 g/cm³", "Neighbours: Na has 8 O at 2.41 to 3.14 Å. In has 6 O at 2.12 to 2.20 Å [InO₆ octahedron, angles 77 to 103°]. Te1 and Te2 have 3 O at 1.85 to 1.91 Å [TeO₃ trigonal pyramid]. O1 has 1 Te at 1.91 Å, 2 In at 2.18 and 2.20 Å and 1 Na at 2.73 Å. O2 has 1 Te at 1.85 Å and 2 Na at 2.46 and 3.09 Å. O3 has 1 Te at 1.90 Å, 1 In at 2.12 Å (Te–O–In 116°) and 2 Na at 2.52 and 3.14 Å. O4 and O6 have 1 Te at 1.89 to 1.90 Å, 1 In at 2.15 to 2.19 Å and 1 Na at 2.41 to 2.44 Å. O5 has 1 Te at 1.89 Å, 1 In at 2.13 Å (Te–O–In 133°) and 1 Na at 2.86 Å. The shortest Na–Te distance is 3.26 Å, Na–In 3.40 Å and In–In 3.42 Å.", "Formation energy: −1.497 eV per atom, from bcc Na (space group Im-3m), fcc In (space group Fm-3m, not its usual form), trigonal Te (space group P3_121) and O₂ molecules.", "Magnetism: no moments survive from a start with parallel spins.", "Band gap (r²SCAN+D4): 3.55 eV, direct, at Γ."]}, "run_times": {"this_calculation": ["The learned potential PET-MAD, first guess at the structure, which DFT may not use (80 atoms): 17 s on 4 vCPUs (AMD EPYC).", "r²SCAN+D4 single point, 2 runs (80 atoms): 27 s (12 k-points, spin-polarised) and 34 s (36 k-points) on 16 vCPUs.", "r²SCAN+D4 relaxation (80 atoms, 12 k-points, 7 steps): 40 s on 16 vCPUs (AMD EPYC).", "r²SCAN+D4 single point with band energies, 2 runs (80 atoms, 12 k-points): 60 s (bands at 5 k-points) and 66 s (bands at 52 k-points) on 16 vCPUs (AMD EPYC).", "Together these used 62 vCPU-minutes."]}}